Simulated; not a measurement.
{"formula": "Au4Sn3", "space_group": "I-43d", "property": "optical response and colour of a metal", "method": {"name": "r²SCAN", "program": "dft", "known_error": "In our tests on 21 metals, its reflectance near 633 nm missed the measured one by 4 percentage points in the median, but by 19 to 28 in copper, TiN and AuAl₂, and in an earlier test by 38 in VN."}, "notes": ["The spectrum is that of independent particles, without local fields or spin–orbit coupling. The free electrons' damping isn't calculated, but taken as 0.1 eV. The transitions between bands are smeared by 0.1 eV, and their lifetimes, which would smooth peaks and dips, are left out.", "A reflectance is a flat surface's at normal incidence, and the colour is that of its mirror reflection in daylight. They and ε are means over polarisations. The film is free-standing and has that mean ε, and the sunlight is AM1.5G. The sphere is far smaller than the wavelength, and a value for a range is a mean over photon energy.", "r²SCAN puts the filled d bands of Au too high, so any transitions from them begin too low, in a true metal by some tenths of an eV.", "The lowest plasmon is taken as the first energy at which ε₁ rises through zero with an ε₂ under 2, or under 5 if that zero is sharp. The strongest peak of energy loss can lie far higher. Over 8 eV ε₁ often grazes zero, so the plasmon can be many eV wide, and another zero could have counted. Its energy hasn't been tested against measurement."], "values": {"unscreened_plasma_energy_of_free_electrons_eV": 5.65, "lowest_plasmon_eV": 11.38, "interband_onset_eV": null, "reflectance_percent": {"450 nm": 80, "550 nm": 82, "633 nm": 81, "650 nm": 81}, "permittivity_at_633_nm": {"ε1": -30, "ε2": 25}, "interband_ε2": {"0.5 eV": 212, "0.75 eV": 87, "1 eV": 61, "1.25 eV": 59, "1.5 eV": 47, "2 eV": 24, "3 eV": 7.9, "5 eV": 3.5}, "plasmonic_quality_−ε1/ε2_at_633_nm": 1.2, "colour_CIELAB": {"L*": 92, "a*": 0, "b*": 1, "C*": 1}, "sunlight_absorbed_by_an_opaque_piece_percent": 19, "daylight_through_a_10_nm_film_percent": 15, "absorption_of_a_small_sphere_in_water_um2_per_um3": {"400 to 700 nm": 8.2, "700 to 1350 nm": 1.9}, "mean_interband_ε2_from_800_to_2500_nm": 81}, "structure": {"cell": {"a": 8.435}, "sites": [["Au", "16c", 0.0853, 0.0853, 0.0853], ["Sn", "12a", 0.375, 0, 0.25]], "relaxed_in": "r²SCAN", "starting_structure": "a calculated one from the Alexandria database"}, "ground_state": {"method": "r²SCAN", "program": "dft", "energy_above_hull_meV_per_atom": 83, "magnetic_order": "none"}, "notes_on_the_results": {"notes": ["With the transitions between bands, the lowest plasmon lies at 11.38 eV, where the mean ε₁ rises through zero and ε₂, with the free electrons' part, is 1.4.", "The mean ε₂ of the transitions between bands is already over 1 at 0.3 eV, the lowest energy that is looked at, so no onset is given. A clear window, in which it stays under 1 just above the plasmon, is looked for only where the plasmon lies under 5 eV.", "The absorption of a small sphere of it in water has no strong, clear peak between 0.5 and 5 eV, but rises to 144 μm² per μm³ by 5 eV. The sphere's plasmon needs ε₁ near −3.5 and a small ε₂."]}, "run_times": {"this_property": ["r²SCAN single point with independent-particle optics (14 atoms, 6×6×6 k-mesh, 205 bands, k·p interpolation between the k-points): 2.4 min on 4 vCPUs (Intel Xeon)."]}}